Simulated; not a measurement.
{"formula": "K2AcPuSe4", "space_group": "P2/m", "property": "magnetic ground state among collinear orders", "method": {"name": "r²SCAN+rVV10", "program": "dft", "known_error": "On compounds of Ce, Yb and the actinides in our tests, it told rightly whether a magnet has a net moment or is an antiferromagnet in 29 of 41, and gave moments to 30 of 43 that have no magnetic order."}, "notes": ["The moments are spins alone, and a site's is that within a sphere whose radius is about 0.4 of its atom's shortest bond.", "A label such as Se2 counts that element's sites, in the structure's order.", "The values with spin–orbit coupling rest on a further run, with no atom moved and the spins started along c. All the others leave it out. A small change in an actinide's spin doesn't show that the coupling matters little.", "A partly filled 5f shell has several states in r²SCAN, and a calculation can end in one that is up to 0.1 eV per atom above the lowest, with another gap and another ranking of the magnetic orders.", "The moments on plutonium are the spins alone, without the orbital moment, which opposes the spin and is usually as large or larger. The real moments on plutonium, and their order, may be quite different, or they may vanish. With five 5f electrons plutonium's real moment is about 1 μB at most, and with six it is zero, so a larger spin here doesn't mean a larger real moment.", "r²SCAN puts the filled 5f levels of plutonium too high and the empty ones too low, so the real gap may be much wider than r²SCAN's.", "With spin–orbit coupling a gap in r²SCAN+rVV10 is usually too narrow, so it needn't be nearer the real one than the gap without."], "caution": "Some of these results are doubtful; see the notes after them.", "structure": {"cell": {"a": 7.646, "b": 4.444, "c": 7.967, "beta": 108.78}, "sites": [["K", "1a", 0, 0, 0], ["K", "1e", 0.5, 0.5, 0], ["Ac", "1f", 0, 0.5, 0.5], ["Pu", "1g", 0.5, 0, 0.5], ["Se", "2m", 0.2526, 0, 0.7199], ["Se", "2n", 0.2754, 0.5, 0.2878]], "relaxed_in": "r²SCAN+rVV10", "starting_structure": "a calculated one from the Alexandria database"}, "values": {"magnetic_order": "ferromagnetic", "kind_of_order_is_decided_in_this_method": false, "net_moment_μB_per_formula_unit": 5.0, "magnetisation_T": 0.23, "site_moments_μB": {"Pu": 4.85, "Se2": -0.05}, "with_spin_orbit": {"sizes_of_spin_moments_μB": {"Pu": 4.67}, "net_spin_moment_μB_per_formula_unit": 4.85}, "without_it_on_the_same_k_points": {"sizes_of_spin_moments_μB": {"Pu": 4.85}, "net_spin_moment_μB_per_formula_unit": 5.0}, "list_of_orders": [{"order": "spins opposed in none of the Pu–Pu pairs at 4.44 Å, all at 7.65 Å and none at 7.97 Å", "energy_meV_per_magnetic_atom": -0.4}, {"order": "spins opposed in none of the Pu–Pu pairs at 4.44 Å, all at 7.65 Å and half at 7.97 Å", "energy_meV_per_magnetic_atom": -0.2}, {"order": "spins opposed in none of the Pu–Pu pairs at 4.44 Å, none at 7.65 Å and all at 7.97 Å", "energy_meV_per_magnetic_atom": -0.1}, {"order": "parallel spins", "energy_meV_per_magnetic_atom": 0}, {"order": "spins opposed in all of the Pu–Pu pairs at 4.44 Å, all at 7.65 Å and half at 7.97 Å", "energy_meV_per_magnetic_atom": 1.7}]}, "ground_state": {"method": "r²SCAN+rVV10", "program": "dft", "energy_above_hull_meV_per_atom": 12}, "notes_on_the_results": {"notes": ["By their coarse meshes of k-points, the list's energies can be several meV off.", "The magnetic order is undecided, since the lowest states are too close to rank with confidence. One of them has opposed spins and no net moment, and the values are for another.", "This is the lowest state found from 12 collinear starts. The list's distances and energies, per Pu, are from rougher runs with fewer k-points, on the structure relaxed from parallel spins. With the full k-points, and relaxed only where that promised a gain, the best other state (spins opposed in none of the pairs at 4.44 Å, half at 7.65 Å and none at 7.97 Å) lies within 0.1 meV per Pu of it. In the rougher runs, an opposed order at +1.7 meV per Pu has a gap in r²SCAN+rVV10 that is 0.21 eV wider than parallel spins'. The list leaves out further states, from +0.1 up."]}}